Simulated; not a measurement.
{"formula": "C8H8Cu2N8", "space_group": "P2_1/c", "property": "point defect", "of": {"defect": "C vacancy", "site": ["C", "4e", 0.4382, 0.5622, 0.8049]}, "method": {"name": "HSE06 supercell at one k-point, with the atoms held where r²SCAN+rVV10 left them after a search in PBEsol, and corrected for its size", "program": "VASP 6.6.1, with our DFT code for the band gap and the permittivities, and pydefect 0.10.1 for the correction"}, "notes": ["The remaining notes are on the crystal's structure and ground state.", "The gap in r²SCAN+rVV10 is typically 20 to 30% too narrow, by our tests."], "caution": "Some of these results are doubtful; see the notes after them.", "values": {"stable_charges": null, "transition_levels": null}, "structure": {"cell": {"a": 5.961, "b": 12.711, "c": 8.429, "beta": 118.93}, "sites": [["Cu", "4e", 0.038, 0.1526, 0.4962], ["C", "4e", 0.0302, 0.0286, 0.0878], ["C", "4e", 0.0597, 0.2461, 0.3364], ["C", "4e", 0.4382, 0.5622, 0.8049], ["C", "4e", 0.479, 0.1013, 0.2545], ["N", "4e", 0.0555, 0.2013, 0.7207], ["N", "4e", 0.2914, 0.5657, 0.1319], ["N", "4e", 0.304, 0.0234, 0.2118], ["N", "4e", 0.3176, 0.0388, 0.6004], ["H", "4e", 0.0227, 0.6115, 0.4368], ["H", "4e", 0.0694, 0.0083, 0.8468], ["H", "4e", 0.3504, 0.637, 0.8017], ["H", "4e", 0.4294, 0.1803, 0.202]], "relaxed_in": "r²SCAN+rVV10", "starting_structure": "a measured one from the Crystallography Open Database"}, "ground_state": {"method": "r²SCAN+rVV10", "program": "our DFT code", "energy_above_hull_meV_per_atom": 247, "magnetic_order": "none"}, "notes_on_the_results": {"notes": ["Charges from +2 to −2 were calculated, in a supercell of 104 atoms whose images lie 8.4 Å apart. There, at one mean-value k-point, away from Γ, VASP relaxed 18 defect structures with PBEsol, and then, with r²SCAN+rVV10, the best at each charge that the defect held. A relaxation stops, often at its first step in the second functional, once it is predicted to gain under 4 meV more in the first or 8 meV in the second, and that gain is counted. One that runs out of steps may have up to 50 meV left. The size correction (after Kumagai and Oba) uses a static permittivity of 3.6 to 3.9 by axis. Of two sites it is on the one that is lowest at a charge of 0, by 1.54 eV in PBEsol. Its other charges were started only there, and on another site its levels may differ. Of the four sites that C has, only three were calculated.", "VASP then ran HSE06 on five of the defect's structures and on the perfect cell, with the atoms held. Those are the states that were stable in r²SCAN or might become so, and the hybrid hasn't tested any other charge. The valence-band top is the perfect cell's highest level, moved by r²SCAN's step from its k-point to the true top, and the gap of 4.1 eV is HSE06's by our DFT code.", "Its levels in HSE06 aren't settled, since not every run finished soundly.", "Counting from the valence-band top, the study from r²SCAN+rVV10's energies, in the same gap, has (0/−1) at 2.13 eV.", "These further numbers aren't settled. By HSE06's own states, at +1, 0, −1 and −2, (0/−1) lies 2.02 eV below the conduction-band bottom."], "on_the_method": {"known_error": "This sort of defect wasn't checked systematically, but donors' levels deeper than 0.1 eV were 0.3 eV from measured ones on average, and anion vacancies' 0.5 eV."}}, "run_times": {"this_property": ["Our DFT code, r²SCAN single point, 2 runs (52 atoms): 8 s (24 k-points) and 11 s (90 k-points) on 16 vCPUs (AMD EPYC).", "Our DFT code, r²SCAN single point with band energies, 3 runs (52 atoms): from 10 s (24 k-points, bands at 22 k-points) to 23 s (24 k-points, bands at 60 k-points) on 16 vCPUs (AMD EPYC), summing to 43 s.", "Our DFT code, HSE06 single point with band energies (52 atoms, 24 k-points, bands at 4 k-points): 3.0 min on 32 vCPUs (AMD EPYC).", "Our DFT code, r²SCAN DFPT Γ-point phonons, permittivity and Born charges with their ground state (52 atoms, 40 k-points, further k-points of its own for the field's response): 3.8 min on 16 vCPUs (AMD EPYC).", "pydefect, finite-size charge corrections, 20 runs: 2 to 3 s each on 4 vCPUs, summing to 51 s.", "Its runs, timed or not, include those on the perfect crystal, and the semilocal search for the defect's structures."]}}